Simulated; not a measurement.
{"formula": "Cd2BrCl3", "space_group": "Pm", "property": "band gap", "method": {"name": "HSE06, without phonons or spin–orbit coupling, but for the values that name the coupling", "program": "dft"}, "structure": {"cell": {"a": 6.372, "b": 3.873, "c": 6.694, "beta": 110.38}, "sites": [["Cd", "1a", 0, 0, 0], ["Cd", "1b", 0.0025, 0.5, 0.5037], ["Br", "1a", 0.7337, 0, 0.2466], ["Cl", "1a", 0.2407, 0, 0.7476], ["Cl", "1b", 0.2383, 0.5, 0.2473], ["Cl", "1b", 0.7617, 0.5, 0.7557]], "relaxed_in": "r²SCAN+rVV10", "starting_structure": "a calculated one from the Open Quantum Materials Database"}, "values": {"band_gap_eV": 4.39, "gap_type": "direct", "valence_top_at": "Γ", "conduction_bottom_at": "Γ", "least_direct_gap_eV": 4.39, "band_gap_with_spin_orbit_eV": 4.3}, "ground_state": {"method": "r²SCAN+rVV10", "program": "dft", "energy_above_hull_meV_per_atom": 3, "band_gap_eV": 3.69, "magnetic_order": "none"}, "notes_on_the_results": {"notes": ["The gap with spin–orbit coupling is HSE06's, less the 0.09 eV that the coupling takes from the gap in r²SCAN on this structure."], "on_the_method": {"known_error": "In our tests on ten ionic halides to which it gave 4 to 6 eV, HSE06 was 1.1 to 2.6 eV narrower than the measured band gap."}}, "run_times": {"this_property": ["HSE06 single point with band energies (6 atoms, 45 k-points, bands at 8 k-points): 12 s on 16 vCPUs (AMD EPYC).", "r²SCAN single point, 2 runs (6 atoms): 9 s (54 k-points) and 13 s (240 k-points) on 4 vCPUs (Intel Xeon).", "r²SCAN single point with band energies, 2 runs (6 atoms, 54 k-points): 7 s (bands at 5 k-points) and 25 s (bands at 136 k-points) on 4 vCPUs (Intel Xeon).", "r²SCAN+SOC single point with band energies (6 atoms, 54 k-points, with a search for the band edges over many further k-points): 21 s on 16 vCPUs (Intel Xeon).", "Together these used 12 vCPU-minutes.", "Of these, the runs added for a study of the band edges with spin–orbit coupling (methods run: r²SCAN, r²SCAN+SOC) used 9.2 vCPU-minutes.", "A calculation may also rest on runs that weren't added for it."]}}